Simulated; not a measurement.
{"step": "WOF4* → WF4* + O*", "covered_by": "Si*, 18 in the cell, or 14.5 a nm²", "face": "tetragonal WSi₂(112)", "about": "Part of a network of reactions for the thermal atomic layer deposition of WSi2 on itself. The slab was cut from the crystal at rev-vdW-DF2's lattice (a = 3.226, c = 7.858 Å), and is 8.4 Å thick, with its lowest 57% of atoms held and Si outermost. In rev-vdW-DF2 it had the lowest surface energy of 19 endings of 9 low-index faces that aren't polar, each in its smallest cell, at chemical potentials midway between those of the film's equilibria with its two neighbouring solids. In rev-vdW-DF2's tests of this slab with Cl, CO and an adatom, a finer k-mesh than the energies' moved an energy of adsorption by up to 0.005 eV (0.3%), a wider cell (where the site was the same) by 0.04 eV (2.4%), and more held layers by 0.09 eV (5.5%), where the percentages are of those energies' mean size. Its outer atoms shift off their symmetric places, in patterns that lie within 0.02 eV a cell of one another. The film is taken to be this form of the crystal, though it may grow in another, or be amorphous.", "method": "Plane-wave PAW DFT in our DFT code. rev-vdW-DF2 made the structures and vibrations, from starts that learned potentials proposed, and r²SCAN+rVV10, optB88-vdW and RPBE are single points on those structures. optB88-vdW is close kin to rev-vdW-DF2, so their agreement shows little. RPBE has no dispersion, so it binds large fragments too weakly, to the slab and to each other. A star marks what is adsorbed. Energies are electronic, with no zero-point energy unless they say so. PET-MAD ran with D3 dispersion. The slab is W24Si60, with its lowest 48 atoms held, in a cell of 1.24 nm² by 27.5 Å, with a dipole correction. Its k-mesh is 2×2 shifted for structures and 3×3 for energies, which are extrapolated from a Gaussian smearing of 0.2 eV. Each energy had a search for lower electronic states. rev-vdW-DF2's also tested for a magnet, and the other methods have spin only where it found one. In a bond or a structure the slab's atoms are marked (s) and the layer's (l), and z is from the slab's highest atom under the layer alone. Atoms count as bonded within 1.22 times the sum of their covalent radii plus 0.1 Å, and hollows of different stacking aren't told apart. Wavenumbers are with the slab held still, so by the reduced mass the stretch of a bond to one of its atoms is too low, by up to about half where that atom is much the lighter. The layer is held still too, so the stretch of a heavy atom's bond to one of its light atoms can be several times too low. The layer serves as the surface. Its atoms stay near their places in the lowest arrangement found in which all touch the slab, and none of the slab's moves by over about 1.8 Å. Each energy is taken against that layer alone. Whatever the equation names is added to the whole layer. Whether such a layer would form, or last at a process's temperature, isn't tested here. Each reactant and product is at its lowest found, in a cell of its own with the whole layer. But WOF4* was sought by landing the free molecule, so a lower form may lie behind a barrier. A path may pass through such a form, and the values still count from the given one.", "the_layer_alone_in_rev-vdW-DF2": {"copies_by_their_bonds": {"Si to 1 Si": 7, "Si to 2 Si and 1 W": 6, "Si to 2 Si": 2, "Si to 1 Si and 1 W": 1, "Si to 3 Si and 1 W": 1, "Si to 3 Si": 1}, "contacts_of_bonding_length_between_copies": {"Si–Si": 27}, "it_rebuilds_the_face": "It moves atoms of the slab by up to about 1.4 Å."}, "search": "The learned potential PET-MAD began 36 scans and 80 guesses with the bonds half made, and refined the lowest. DFT tried 1 of its lowest paths, and a lower one may exist. Moves between sites are taken to be faster than the step.", "known_errors": ["Against 15 barriers of small molecules on Ru, Rh, Ir and NiAl, derived from measurements (three are those of functionals that match molecular beams, one of them RPBE), the mean absolute error was 0.41 eV (46% of the mean size) in rev-vdW-DF2, 0.50 (55%) in r²SCAN+rVV10, 0.35 (39%) in optB88-vdW and 0.16 (18%) in RPBE. On average rev-vdW-DF2 put the 7 from the gas 0.56 eV (77%) too low, the 5 splittings on the surface 0.29 eV (31%) too low and the 3 recombinations 0.28 eV (22%) too high. In rev-vdW-DF2, 29 differences between them of over 0.2 eV (0.87 on average) were 58% off, and 86% had the right sign. So rev-vdW-DF2 missed our pass mark (0.2 eV and 25%, with differences under 50% off and 85% right in sign). RPBE met it. Trends between faces are barely tested. No measured case had a halogen, a precursor or a large ligand, or was on Mo or a silicide.", "In all 26 whole reactions that were checked against tabulated enthalpies (of metal halides, carbonyls and RuO₄), all four methods put the way from the gaseous precursor to the film too far uphill, by a mean 1.6 to 1.9 eV a molecule (47% to 57% of the mean size). Their spread doesn't show this error, and how it's shared among the steps is unknown.", "That check is of clean faces. Among spectators only two values were checked, water's binding among O on Ru and CO's barrier to burning among O on Rh (with 0.44 of a layer, against the measured 0.5), and the mean absolute error was 0.18 eV (20% of the mean size) in rev-vdW-DF2, 0.33 (37%) in r²SCAN+rVV10, 0.18 (21%) in optB88-vdW and 0.27 (30%) in RPBE. These are too few for a pass.", "A lower arrangement may exist. A fragment that is no step's reactant has seldom had such a start.", "Of 161 random states and tops on covered faces, a search twice as long from another seed found one lower by over 0.1 eV for 29 (18%), by 1.12 eV at most, and only a higher one for 25. It found one for 1 of the 2 that had none.", "In 14 random cases with no spin in the narrower cells, VASP's r²SCAN+rVV10 gave the saddles' heights over their two ends within 0.008 eV of this program's on average (1.0% of their mean size), and 0.04 eV at worst."], "outcome": "On the lowest proposed path DFT couldn't converge this step's saddle, so the barrier is only an estimate, which may be too high or too low. The top is no stationary point: DFT relaxed it with its reacting coordinates held where PET-MAD's path was highest, and with springs on any other bond within the adsorbate that was about to part. ", "in_rev-vdW-DF2": {"apart": {"WOF4*": "W to 1 Si", "O*": "O to 2 Si"}, "at_the_top": {"bonds_to_the_slab_Å": {"W1–Si(l)": [2.67, 2.98], "O6–Si(l)": [1.77]}, "own_bonds_Å": {"W1–F2": 1.87, "W1–F3": 1.92, "W1–F4": 1.97, "W1–F5": 1.89, "W1–O6": 1.81}, "bader_charge_e": -1.16, "bader_charges_e": {"W1": 2.6, "F2": -0.58, "F3": -0.65, "F4": -0.7, "F5": -0.61, "O6": -1.22}, "work_function_eV": {"the_layer_alone": 4.77, "with_it": 5.19}, "wavenumbers_cm-1": "34i 41 56 65 77 100 115 202 243 296 327 355 444 514 543 612 649 743"}}, "notes": ["WOF4* is taken as it lands from the gas, with no full bond from its W to the slab. A form with one may be much lower, and may be the one in which it lands on another face.", "The clean face's top is no saddle."], "doubts": ["Some of these results are doubtful; see the notes after them."], "notes_on_the_results": {"doubts": ["In rev-vdW-DF2 3 of 5 starts of WOF4* didn't stay as they were. The lowest of those moved an atom of the surface by 1.7 Å, 0.17 eV above the given state.", "O* moves an atom of the slab or the layer by 1.11 Å, so it doesn't simply lie on the face as that was cut.", "In rev-vdW-DF2 1 of 4 starts of O* didn't stay as they were. The lowest of those moved an atom of the surface by 1.7 Å, 0.62 eV above the given state.", "O* on the clean face moves distant atoms of the slab by up to 0.49 Å, so its energy may include a change of the face itself."]}, "run_times": ["a search for a fragment's layers with the learned potential PET-MAD (113 atoms): 3,032 s on 16 vCPUs (AMD EPYC).", "anneals by molecular dynamics, and relaxations with a learned potential, and not DFT (102 atoms): 103 s on one shared H100.", "relaxations with a learned potential, and not DFT (102 atoms): 2 s on one shared H100.", "rev-vdW-DF2 relaxation of a slab in our DFT code, 5 runs (102 atoms): 54 to 273 s each on 16 vCPUs (AMD EPYC, Intel Xeon).", "rev-vdW-DF2 single point on a slab in our DFT code, with a search for lower electronic states, 4 runs (102 to 108 atoms): 28 to 925 s each on 16 vCPUs (AMD EPYC, Intel Xeon).", "a search for a fragment's poses with the learned potential PET-MAD (108 atoms): 1,060 s on 16 vCPUs (AMD EPYC).", "a search for a step's saddles with the learned potential PET-MAD (108 atoms): 3,692 s on 16 vCPUs (AMD EPYC).", "rev-vdW-DF2 search for a saddle and its ends in our DFT code, with the learned potential PET-MAD choosing the steps (108 atoms): 6,489 s on 16 vCPUs (AMD EPYC).", "r²SCAN+rVV10 single point on a slab in our DFT code, with a search for lower electronic states, 2 runs (102 to 108 atoms): 153 to 154 s each on 16 vCPUs (AMD EPYC).", "optB88-vdW single point on a slab in our DFT code, with a search for lower electronic states, 2 runs (102 to 108 atoms): 45 to 84 s each on 16 vCPUs (AMD EPYC, Intel Xeon).", "RPBE single point on a slab in our DFT code, with a search for lower electronic states, 2 runs (102 to 108 atoms): 35 to 51 s each on 16 vCPUs (AMD EPYC).", "rev-vdW-DF2 force constants of an adsorbate by finite differences in our DFT code (108 atoms): 999 s on 16 vCPUs (Intel Xeon)."]}